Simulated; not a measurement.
{"subject": "Segregation of Ti in place of Ru to the coincidence interface of RuAl(110) with Ti-terminated TiN(111)", "series": ["Guests in place of Ru at the coincidence interface of RuAl(110) with Ti-terminated TiN(111), in which the guest changes", "Ti in place of Ru at the interfaces of RuAl (CsCl type), in which the other material or the faces that meet changes"], "method": "Plane-wave PAW r²SCAN, at a cutoff of 510 eV, with no spin–orbit coupling, zero-point energy or entropy. The periodic cell has 303 sites and one guest for every 1.64 nm² of the interface, 8.9 Å from its images. Its size is fixed, and its second interface, whose atoms are held, is 12.9 Å away across the RuAl. The learned potential PET-MAD proposed forms at the interface from 101 starts. r²SCAN relaxed 11 of those forms, mostly the likeliest to be lowest. The perfect crystal, in a cell of 128 sites, was searched likewise. Throughout, the perfect crystal included, the guest replaces one Ru atom. It may prefer another sort of site, which isn't compared here. A guest beside a vacancy wasn't tried, and a large one may lie lower there. Nor was it tried on the sites of the TiN or inside that, where it may lie lower. Relaxations ran to 0.015 eV/Å, looser than the program's default, on 3 k-points with a Gaussian smearing of 0.25 eV. Each energy is a single point on 17 k-points, at a smearing of 0.15 eV, with a search for lower electronic states, extrapolated to no smearing. In those the program solves a few k-points and interpolates to the rest, which isn't its default, and the search's trials take a coarser mesh. The other cells' meshes are about as dense. The other methods are such single points on r²SCAN's lowest structures, scaled to their own volume of RuAl: PBEsol (480 eV, lengths × 0.9975) and RPBE (480 eV, lengths × 1.0131). Neighbours are an element's atoms up to 1.25 times as far as its nearest. A segregation energy is a form's energy less that of the guest's lowest form in the perfect crystal, so a negative one means that the interface binds it. Whether the guest would dissolve or precipitate isn't tested.", "known_errors": "In our tests on 6 cases at interfaces, twice the area moved the lowest segregation energy by 0.04 eV on average (8% of the mean size, and at most 0.11 eV), and the change in the work of separation by 0.07 eV on average (8% of the mean size, and at most 0.18 eV). Harder searches on other potentials found a form over 0.05 eV lower, in the bulk or at the interface, in none of 20 random cases, and on the faces in 4 of 20. None of those tests had a compound wire or SiO2. ", "lab_check": "Too few measurements could be compared to pass or fail our segregation energies at interfaces. Against the only one, a loosely measured enthalpy at Al's interface with Al₂O₃, r²SCAN bound the guest too weakly, by 57% of the measured size.", "clean_interface": {"method": "r²SCAN", "surface_cells_of_wire_and_partner": [13, 21], "angle_between_their_shortest_lattice_vectors_deg": 11.3, "wire_strain_percent": 0, "partner_principal_strains_percent": [1.7, -1.2], "wire_thickness_A": 12.9, "partner_thickness_A": 9.5, "wire_atoms_in_a_full_layer": 26, "wire_atoms_added_at_the_interface": 0, "wires_outer_layers": [{"atoms": 26, "spacing_from_the_partners_first_layer_A": 2.29}], "pairs_across_the_interface": {"Al-N": {"shortest_A": 3.57}, "Al-Ti": {"shortest_A": 2.63, "within_3.37_A": {"pairs_per_nm2": 20.8, "mean_A": 2.97}}, "Ru-N": {"shortest_A": 3.34}, "Ru-Ti": {"shortest_A": 2.37, "within_3.67_A": {"pairs_per_nm2": 28.1, "mean_A": 2.94}}}, "work_of_separation_J_m2": 4.7, "work_of_parting_one_layer_within_the_wire_J_m2": 4.18, "found_by": "learned potentials' searches over translations and the number of the wire's formula units, with the lowest forms relaxed in r²SCAN. The orientation and termination were chosen, and the interface was kept sharp."}, "in_the_perfect_crystal": [{"form": "in place of Ru", "r²SCAN": {"site_without_the_guest": {"neighbours": "8 Al at a mean 2.58 Å and 6 Ru at a mean 2.98 Å", "Voronoi_volume_A3": 13.3}, "guest_to_neighbours_A": {"Al": [2.74, 2.74, 2.74, 2.74, 2.74, 2.74, 2.74, 2.74], "Ru": [2.85, 2.85, 2.85, 2.85, 2.86, 2.86]}, "guest_Voronoi_volume_A3": 14.4, "largest_move_of_the_host_A": 0.15, "guest_Bader_charge_e": 1.24}}], "at_the_interface": [{"form": "in place of Ru, 3.2 Å from the plane", "such_places_per_nm2": 0.61, "r²SCAN": {"site_without_the_guest": {"neighbours": "8 Al at a mean 2.58 Å and 6 Ru at a mean 3.02 Å", "Voronoi_volume_A3": 13.3}, "guest_to_neighbours_A": {"Ru": [2.56, 2.67, 2.81, 2.97, 3.1], "Al": [2.65, 2.68, 2.73, 2.73, 2.73, 2.75, 2.76, 2.86]}, "guest_Voronoi_volume_A3": 14.3, "largest_move_of_the_host_A": 0.24, "guest_Bader_charge_e": 1.22, "segregation_energy_eV": 0.04}}, {"form": "in place of Ru, 3.2 Å from the plane", "such_places_per_nm2": 0.61, "r²SCAN": {"site_without_the_guest": {"neighbours": "8 Al at a mean 2.58 Å and 6 Ru at a mean 3.01 Å", "Voronoi_volume_A3": 13.3}, "guest_to_neighbours_A": {"Ru": [2.58, 2.6, 2.91, 2.97, 3.13, 3.16], "Al": [2.65, 2.68, 2.72, 2.73, 2.75, 2.75, 2.78, 2.85]}, "guest_Voronoi_volume_A3": 14.4, "largest_move_of_the_host_A": 0.23, "guest_Bader_charge_e": 1.22, "segregation_energy_eV": 0.05}}, {"form": "in place of Ru, 3.2 Å from the plane", "such_places_per_nm2": 0.61, "r²SCAN": {"site_without_the_guest": {"neighbours": "8 Al at a mean 2.58 Å and 6 Ru at a mean 3.02 Å", "Voronoi_volume_A3": 13.3}, "guest_to_neighbours_A": {"Ru": [2.56, 2.63, 2.88, 2.97, 3.16, 3.19], "Al": [2.66, 2.68, 2.73, 2.73, 2.74, 2.77, 2.78, 2.85]}, "guest_Voronoi_volume_A3": 14.4, "largest_move_of_the_host_A": 0.24, "guest_Bader_charge_e": 1.22, "segregation_energy_eV": 0.06}}, {"form": "in place of Ru, 3.3 Å from the plane", "such_places_per_nm2": 0.61, "r²SCAN": {"site_without_the_guest": {"neighbours": "8 Al at a mean 2.57 Å and 6 Ru at a mean 3.01 Å", "Voronoi_volume_A3": 13.2}, "guest_to_neighbours_A": {"Ru": [2.56, 2.69, 2.81, 2.95, 3.08], "Al": [2.66, 2.67, 2.72, 2.74, 2.74, 2.75, 2.75, 2.84]}, "guest_Voronoi_volume_A3": 14.3, "largest_move_of_the_host_A": 0.24, "guest_Bader_charge_e": 1.22, "segregation_energy_eV": 0.08}}, {"form": "in place of Ru, 3.3 Å from the plane", "such_places_per_nm2": 0.61, "r²SCAN": {"site_without_the_guest": {"neighbours": "8 Al at a mean 2.57 Å and 6 Ru at a mean 3.02 Å", "Voronoi_volume_A3": 13.2}, "guest_to_neighbours_A": {"Ru": [2.61, 2.68, 2.79, 2.9, 3.04], "Al": [2.67, 2.67, 2.7, 2.72, 2.74, 2.75, 2.78, 2.81]}, "guest_Voronoi_volume_A3": 14.3, "largest_move_of_the_host_A": 0.24, "guest_Bader_charge_e": 1.22, "segregation_energy_eV": 0.11}}, {"form": "in place of Ru, 3.2 Å from the plane", "such_places_per_nm2": 0.61, "r²SCAN": {"site_without_the_guest": {"neighbours": "8 Al at a mean 2.57 Å and 6 Ru at a mean 3.02 Å", "Voronoi_volume_A3": 13.3}, "guest_to_neighbours_A": {"Ru": [2.58, 2.64, 2.87, 2.97, 3.06], "Al": [2.66, 2.68, 2.72, 2.74, 2.74, 2.77, 2.78, 2.82]}, "guest_Voronoi_volume_A3": 14.4, "largest_move_of_the_host_A": 0.23, "guest_Bader_charge_e": 1.22, "segregation_energy_eV": 0.12}}, {"form": "in place of Ru, 3.4 Å from the plane (the tightest site)", "such_places_per_nm2": 0.61, "r²SCAN": {"site_without_the_guest": {"neighbours": "8 Al at a mean 2.55 Å and 6 Ru at a mean 3.01 Å", "Voronoi_volume_A3": 12.9}, "guest_to_neighbours_A": {"Ru": [2.52, 2.6, 2.87, 2.92], "Al": [2.59, 2.63, 2.68, 2.73, 2.73, 2.74, 2.75, 2.75]}, "guest_Voronoi_volume_A3": 13.9, "largest_move_of_the_host_A": 0.22, "guest_Bader_charge_e": 1.19, "segregation_energy_eV": 0.29}}, {"form": "in place of Ru, 0.9 Å from the plane (the roomiest site)", "such_places_per_nm2": 0.61, "r²SCAN": {"site_without_the_guest": {"neighbours": "2 Ti at a mean 2.58 Å, 6 Al at a mean 2.65 Å and 4 Ru at a mean 3.11 Å", "Voronoi_volume_A3": 14.6}, "guest_off_that_site_A": 0.31, "guest_to_neighbours_A": {"Ru": [2.61, 2.8, 3.01, 3.09], "Al": [2.68, 2.69, 2.69, 2.71, 2.81, 2.83], "Ti": [2.8, 2.94, 3.44]}, "guest_Voronoi_volume_A3": 15.6, "largest_move_of_the_host_A": 0.23, "guest_Bader_charge_e": 0.97, "segregation_energy_eV": 0.62}}], "lowest_form": {"segregation_energy_eV": {"r²SCAN": 0.04, "PBEsol": -0.05, "RPBE": -0.01}, "agreement": "In r²SCAN, PBEsol and RPBE the value is within 0.05 eV of zero."}, "cohesion": {"method": "The cell is parted between its two materials by 13 Å of vacuum, with a dipole correction, and relaxed. The change in the work of separation is the guest's energy on the faces less that in its lowest form at the interface (Rice and Wang's measure), so a positive one strengthens it and a negative one embrittles it. This is ideal brittle parting, with no plasticity, and it matters only as far as the guest gathers there. r²SCAN relaxed 3 of the potential's forms on the faces. The two materials stay joined at the cell's second interface.", "lab_check": "This sort missed its lab check, of the sign of a guest's effect on adhesion. With the guest in the lowest form that counted on either face, r²SCAN (in some cases r²SCAN+rVV10) had the right sign in 12 of 13 cases where it lowers a measured adhesion, and in 6 of 11 where it raises one (3 of 11 before we found values on oxides' faces unsound, and stopped counting them). With the guest kept on the wire's face those were 9 of 13 and 9 of 11. Most of the measurements are loose, and a bare face can be far more reactive than a real one.", "doubts": ["Some of these results are doubtful; see the notes after them."], "with_the_guest_on_the_face_of_the_wire": {"form": "in place of Ru, 1.8 Å beneath the outermost plane of the face of RuAl", "r²SCAN": {"site_without_the_guest": {"neighbours": "8 Al at a mean 2.58 Å and 6 Ru at a mean 2.98 Å", "Voronoi_volume_A3": 13.2}, "guest_off_that_site_A": 0.32, "guest_to_neighbours_A": {"Ru": [2.44, 2.45, 2.93, 2.94], "Al": [2.74, 2.74, 2.75, 2.75, 2.75, 2.75, 2.89, 2.91]}, "guest_Voronoi_volume_A3": 14.3, "largest_move_of_the_host_A": 0.44, "guest_Bader_charge_e": 1.29, "change_in_work_function_eV": -0.02, "segregation_energy_eV": -0.9}, "change_in_work_of_separation_eV_per_guest": {"r²SCAN": -0.94, "PBEsol": -0.91, "RPBE": -0.83}, "at_this_coverage": {"r²SCAN": {"J_m2": -0.09, "percent_of_the_clean_work": -2.0}}, "agreement": "The methods agree on the sign. In r²SCAN, PBEsol and RPBE it lowers the work of this parting, which may not be the easiest. They span 0.11 eV, or 12% of the largest."}, "with_the_guest_on_the_face_of_the_other_material": "No form there counted, so there's no value, though that parting may be the easier one.", "notes_on_the_results": {"doubts": ["In r²SCAN, PBEsol and RPBE, on the faces, the cell without the guest is magnetic, and the guest can change its moments.", "The clean RuAl parts more easily within itself, so this isn't where the joint would break, and its own atoms may also gain by staying on the other face."]}}, "structure": {"about": "The lowest form at the interface, relaxed in r²SCAN, in Å, from the guest outwards. The interface is normal to z.", "cell": [[-2.983, 8.436, 0.0], [-17.896, -4.218, 0.0], [0.049, 0.296, 22.402]], "atoms": "Ti 0.00 0.00 0.00; Ru 0.07 1.91 -1.71; Al -1.58 -0.05 -2.13; Ru 0.07 -1.99 -1.77; Al 1.72 -0.05 -2.05; Al -1.54 2.23 0.29; Al -1.59 -2.21 0.17; Al 1.48 0.03 2.30; Al 1.67 2.17 0.30; Al 1.65 -2.20 0.27; Ru -2.81 -0.01 0.16; Al -1.63 0.06 2.34; Ru 2.96 -0.03 0.21; Ru -0.10 -2.00 2.36; Ru 0.04 2.14 2.45; Ru 0.10 -0.06 -4.03; Ru -2.91 2.09 -1.92; Ru -2.93 -2.16 -1.99; Ru 3.08 2.07 -1.86; Ru 0.04 -4.17 0.16; Ru 0.10 4.18 0.24; Ru 3.08 -2.17 -1.87; Ru -3.14 -2.10 2.34; Ru -2.95 2.24 2.49; Ru 3.08 2.05 2.48; Ru 3.04 -2.08 2.52; Al -1.42 2.05 -3.97; Al 1.57 2.06 -3.91; Ti -0.31 0.14 4.68; Al 1.58 -2.16 -3.98; Al -1.39 -2.17 -4.05; Al -1.41 4.19 -1.91; Al 1.58 4.15 -1.88; Al -4.40 -0.04 -2.02; Al -1.52 -4.10 2.09; Al -4.38 2.09 0.16; Al -1.40 -4.24 -2.02; Al 1.54 -4.12 2.23; Al -4.45 -2.15 0.09; Al 4.57 -0.06 -1.91; Al -4.48 0.02 2.16; Al 4.58 2.03 0.25; Al 4.52 -0.06 2.21; Al 1.65 4.17 2.28; Al 4.56 -2.16 0.27; Ru -2.94 -0.07 -4.16; Ru 3.12 -0.04 -4.07; Ru -2.94 -4.27 0.03; Ru 3.12 4.19 0.23; Ti 0.68 -2.64 4.59; Ti 1.58 2.35 4.58; Ti 2.66 -0.45 4.67; Ti -2.27 -2.04 4.55; Ti -1.39 2.89 4.59; Ti -3.35 0.75 4.59; Ru 0.07 4.16 -4.00; Ru -5.86 -0.05 0.12; Ru 0.09 -4.28 -4.07; N 1.30 0.70 5.79; N -0.66 -1.53 5.79; Ru 6.07 -0.09 0.20; N -1.69 1.27 5.76; Al -1.34 -0.11 -6.17; Al 1.62 -0.07 -6.10; Al -4.40 2.06 -4.07; Ru 0.09 2.02 -6.02; Al -4.40 -2.18 -4.10; Al 4.58 2.08 -3.95; Al 4.57 -2.16 -3.98; Al -4.43 -4.27 1.95; Al 4.58 4.16 -1.93; Al -4.40 -4.27 -2.08; Ru -5.88 2.06 -1.99; Ru 0.12 -2.20 -6.16; Ru 3.06 4.18 -4.01; Ru -5.90 -2.16 -2.00; N 2.29 -2.12 5.82; Al 4.71 4.06 2.25; Ru -2.89 -4.28 -4.14; Ru -5.81 2.19 2.37; Ru 6.07 2.04 -1.89; Ru 6.06 -2.17 -1.87; Ti 4.55 1.83 4.57; Ti 3.57 -3.27 4.64; N 0.26 3.49 5.80; Ru -5.99 -2.26 2.39; Ru 6.11 1.92 2.46; N -3.65 -0.94 5.74; Ru 6.16 -2.22 2.51; Ru 3.07 2.09 -6.02; Ru -2.88 2.00 -6.16; Ti -5.30 -1.45 4.55; Ti 0.96 -0.98 7.01; Ru -2.86 -2.20 -6.20; Ru 3.07 -2.17 -6.11; N 4.25 0.12 5.78; N 0.29 -4.34 5.74; Ru -5.89 -0.06 -4.14; Ti -0.05 1.82 6.98; Ti -4.34 3.50 4.62; N 3.23 2.92 5.82; Ti -2.04 -0.38 6.97; Ru 6.06 -0.03 -4.05; Ru -5.89 -4.31 0.02; Ti 5.58 -1.04 4.61; N -2.68 -3.73 5.69; Ru 6.10 4.11 0.17; Ti 3.48 4.57 4.63; Al 1.53 4.18 -6.07; Al -1.41 4.13 -6.15; Al -7.29 -0.09 2.14; Ti -4.36 -4.24 4.57; Al -7.35 2.02 0.08; Al -7.37 -0.06 -2.02; N -4.70 1.87 5.73; Ti 2.91 1.24 6.98; Al -4.38 -0.10 -6.29; Al 4.59 -0.02 -6.17; Al -7.38 -2.19 0.14; Ti -1.04 -3.20 6.93; Al -1.38 -4.32 -6.24; Al 7.54 -0.07 -1.96; Al 7.58 2.00 0.22; Al 7.60 -2.20 0.22; Al 7.62 -0.18 2.19; Ti -3.03 2.41 6.95; Ti -6.42 1.38 4.55; Ti 1.91 -3.80 6.98; Ti 3.92 -1.58 7.01; N -0.40 0.17 8.23; N 5.22 -2.71 5.80; Ti 1.90 4.04 7.01; Ru 0.32 -0.11 -8.34; Al 1.59 2.04 -7.94; Ru -5.90 -4.27 -4.15; Al -1.31 1.90 -8.07; Ti -4.01 -2.61 6.90; Ru 6.05 4.19 -4.06; Ti -5.04 0.22 6.92; Al -1.25 -2.25 -8.24; Al 1.68 -2.23 -8.17; N -5.69 -3.11 5.71; N 2.59 -0.44 8.25; N 0.60 -2.66 8.22; Al -7.37 2.06 -4.11; Al 4.50 4.23 -6.13; Al -7.38 -2.16 -4.10; N 1.59 2.37 8.25; N -2.38 -2.06 8.18; Al -4.38 -4.29 -6.27; Al -7.39 -4.28 -2.05; Al -7.30 -4.42 2.07; N -6.68 -0.33 5.71; Al 7.52 -2.15 -4.01; Al 7.54 2.08 -4.03; Ru -5.88 2.03 -6.23; N 6.21 2.33 5.81; Ru -5.87 -2.17 -6.22; Ru -8.83 -0.09 0.13; Al 7.56 4.15 -1.98; Ru 6.03 2.13 -6.12; Ru 6.03 -2.12 -6.13; N -1.39 2.97 8.22; Ru -2.71 -0.15 -8.43; N -3.38 0.76 8.18; Ti 7.53 1.26 4.59; Ti 6.47 3.99 4.65; Al 7.68 4.06 2.19; Ru 3.18 0.05 -8.39; Ru 9.06 -0.11 0.12; Ti 5.89 0.66 6.96; Ru -8.66 2.00 2.31; Ti 4.90 3.46 6.99; N 7.19 -0.47 5.75; N 5.18 5.13 5.76; Ru 0.01 4.03 -8.37; Ru -8.86 2.04 -2.00; Ru -8.86 -2.18 -1.95; Ti -7.39 -3.58 4.61; Ru -8.84 -2.27 2.44; Al 4.49 2.20 -8.06; Ru 9.05 -2.18 -1.94; Al -4.36 1.92 -8.23; Al 4.48 -2.13 -8.14; Al -4.27 -2.22 -8.24; N 3.58 -3.25 8.25; Ru 0.12 -4.41 -8.49; Ti -8.37 -0.85 4.58; Ti -0.74 -1.51 9.43; N 4.57 1.77 8.23; Ti 1.23 0.72 9.50; Ti -6.03 3.03 6.92; Al -7.39 -0.04 -6.27; Ti -1.74 1.30 9.47; Al 7.50 0.01 -6.22; Ru 2.86 4.21 -8.31; Ru -8.87 -0.04 -4.12; Ti 8.49 -1.65 4.59; Ru 9.23 -2.29 2.41; N -5.37 -1.46 8.16; Ru 9.01 -0.04 -4.11; N -7.72 2.51 5.70; N -4.37 3.57 8.18; Ru -2.85 -4.35 -8.49; Ti 2.26 -2.12 9.48; N 5.57 -1.05 8.23; Ti 6.89 -2.18 6.97; Ti -7.01 -1.98 6.92; N 3.58 4.58 8.24; Ti 0.27 3.51 9.48; Ti -3.74 -0.92 9.39; N -4.37 -4.27 8.15; Ru -5.86 -0.14 -8.52; Ti -6.04 -4.80 6.91; Ru 6.03 0.06 -8.44; Ti 4.23 0.09 9.48; Ti 0.25 -4.31 9.46; N -6.36 1.35 8.15; Ti 3.27 2.90 9.49; Ti -2.73 -3.72 9.43; Al -10.30 1.99 0.13; Ti -0.56 -0.15 -10.55; Al -7.41 -4.23 -6.25; Al 7.49 4.23 -6.23; Ti -8.04 0.83 6.89; Ti -9.46 1.97 4.54; Ti -4.69 1.90 9.42; N -8.69 -2.49 5.77; N 0.87 -0.96 10.66; N -2.12 -0.37 10.61; Ti 2.47 -0.74 -10.55; N -0.10 1.84 10.72; Ti 1.53 2.05 -10.57; Ti 7.90 2.86 6.95; Ti 0.51 -2.94 -10.57; N -7.74 -5.29 5.73; Ru -8.89 -2.11 -6.20; Ti -1.48 2.74 -10.60; Ru -8.90 2.08 -6.22; Ru 8.98 -2.10 -6.17; Ru 5.85 4.30 -8.41; N 2.91 1.22 10.69; N -1.09 -3.17 10.64; Ru -5.90 -4.24 -8.47; Ti -3.52 0.45 -10.62; Ti -2.51 -2.34 -10.66; Ti 5.26 -2.72 9.51; N 7.56 1.16 8.20; Al 7.39 -2.05 -8.19; N 6.57 3.98 8.21; Al -7.36 -2.14 -8.22; Ti 8.86 0.04 6.95; N -9.71 0.30 5.71; Ti 6.88 5.66 6.93; Al 7.46 2.20 -8.19; Al -7.43 2.07 -8.26; Al -10.37 2.07 -4.08; N -3.06 2.44 10.66; Ti -5.69 -3.13 9.43; N 1.91 -3.77 10.68; N 3.90 -1.57 10.70; Ti -6.70 -0.31 9.40; Ti 6.26 2.28 9.46; N -7.35 -3.67 8.17; N 1.96 4.03 10.71; Ti 4.56 1.39 -10.61; N -4.07 -2.59 10.62; Ti 3.58 -3.57 -10.54; N -8.35 -0.85 8.18; N -5.08 0.22 10.58; Ti 7.22 -0.54 9.45; Ti 3.65 4.27 -10.54; N 8.55 -1.65 8.20; Ti -4.43 3.35 -10.60; Ti 5.26 5.10 9.47; Ti 5.53 -1.34 -10.58; Ti -5.48 -1.74 -10.65; N 5.91 0.60 10.63; N 4.96 3.40 10.67; Ti -4.41 -4.55 -10.57; Ru 8.96 0.09 -8.46; Ru -8.97 0.04 -8.51; Ti -7.67 2.49 9.39; Ti -6.40 1.09 -10.64; N -9.34 1.96 8.17; N -6.02 3.05 10.59; Al -7.52 -6.26 -8.24; N -7.03 -2.02 10.63; N 6.93 -2.19 10.70; Ti 6.59 3.68 -10.59; Ti 7.54 0.77 -10.60; Ti -8.67 -2.55 9.44; N -6.01 -4.81 10.59; Ti -7.68 -5.35 9.41; N -7.99 0.81 10.61; Ti -7.37 -4.02 -10.56; Ti -9.66 0.28 9.44; N 7.93 2.79 10.65; Ti -8.40 -1.15 -10.61; Ti 8.60 -1.96 -10.64; N 8.91 -0.01 10.60; N 6.96 5.63 10.65; Ti -9.29 1.67 -10.63"}, "run_times": ["relaxations with the learned potential PET-MAD, which propose the guest's sites, 3 runs (128 to 303 atoms): 54 to 753 s each on 16 vCPUs (AMD EPYC).", "r²SCAN relaxation, 2 runs (128 atoms): 128 to 380 s each on 8 vCPUs (AMD EPYC, Intel Xeon).", "r²SCAN single point, with a search for lower electronic states, in the DFT code, 2 runs (128 to 303 atoms): 37 to 88 s each on one H200.", "r²SCAN single point, with a search for lower electronic states, in the DFT code (128 atoms): 401 s on 16 vCPUs (AMD EPYC).", "PBEsol stresses of the perfect crystal, for its lattice, in the DFT code (2 atoms): 5 s on 16 vCPUs (AMD EPYC).", "PBEsol single point, with a search for lower electronic states, in the DFT code (128 atoms): 112 s on 16 vCPUs (Intel Xeon).", "PBEsol single point, with a search for lower electronic states, in the DFT code, 3 runs (128 to 303 atoms): 22 to 66 s each on one H200.", "RPBE stresses of the perfect crystal, for its lattice, in the DFT code (2 atoms): 5 s on 16 vCPUs (AMD EPYC).", "RPBE single point, with a search for lower electronic states, in the DFT code (128 atoms): 188 s on 16 vCPUs (Intel Xeon).", "RPBE single point, with a search for lower electronic states, in the DFT code, 5 runs (128 to 303 atoms): 24 to 67 s each on one H100.", "r²SCAN relaxation, 2 runs (303 atoms): 16 to 90 s each on one H200.", "r²SCAN relaxation, 11 runs (303 atoms): 404 to 1,558 s each on 16 vCPUs (AMD EPYC, Intel Xeon).", "r²SCAN relaxation, 5 runs (303 atoms): 27 to 117 s each on one H100.", "r²SCAN single point, with a search for lower electronic states, in the DFT code, 10 runs (303 atoms): 90 to 346 s each on one H100.", "PBEsol single point, with a search for lower electronic states, in the DFT code, 2 runs (303 atoms): 47 to 65 s each on one H100."]}